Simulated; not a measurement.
{"formula": "BiSCl", "space_group": "Pnma", "property": "relaxed structure and ground state", "method": {"name": "BEEF-vdW", "program": "VASP 6.6.1", "in_general": "The crystal is relaxed with density functional theory in VASP, a plane-wave PAW code, using BEEF-vdW, a nonlocal van der Waals functional that was trained on molecules, solids and surfaces, with spin. DFT starts from a learned potential's guess (PET-MAD or PET-OMat) where that lies near the starting structure, and from the starting structure too where the guess goes far. A few collinear magnetic orders are tried wherever a moment survives, and the relaxation keeps the starting symmetry unless such an order lowers it. All this is at 0 K, for perfectly ordered crystals, without zero-point energy, spin–orbit coupling or a Hubbard U. VASP gives the energies, forces and stresses, and our own optimiser moves the atoms and the cell, with the stress corrected for the finite cutoff.", "caveats": ["Spin–orbit coupling, which is left out, may narrow this gap. In our tests on 266 insulators with bismuth, pooled over methods from PBE and r²SCAN to hybrids and G₀W₀, it took 0.45 eV off the gap in the median, and up to 1.7."]}, "structure": {"cell": {"a": 7.656, "b": 4.03, "c": 11.519}, "sites": [["Bi", "4c", 0.1193, 0.25, 0.1252], ["S", "4c", 0.3059, 0.25, 0.4706], ["Cl", "4c", 0.0432, 0.25, 0.7221]], "relaxed_in": "BEEF-vdW", "starting_structure": "a measured one from the Crystallography Open Database", "before_relaxation": {"space_group": "Pnma", "cell": {"a": 7.751, "b": 3.995, "c": 9.992}, "sites": [["Bi", "4c", 0.1397, 0.25, 0.1323], ["S", "4c", 0.3214, 0.25, 0.4514], ["Cl", "4c", 0.0194, 0.25, 0.6927]]}}, "values": {"volume_Å3_per_atom": 29.61, "density_g_per_cm3": 5.17, "formation_energy_eV_per_atom": -0.744, "band_gap_eV": 2.02, "least_direct_gap_eV": 2.02, "magnetic_order": "none"}, "measured": ["Measured at an unlisted temperature: a = 7.751 Å, b = 3.995 Å and c = 9.992 Å (Voutsas and Rentzeperis, Zeitschrift für Kristallographie 152, 109, 1980; COD 8103601). The relaxed volume is 14.9% larger. In the measured cell, the relaxed fractional coordinates put every atom within 0.35 Å of its measured place."], "notes_on_the_results": {"notes": ["Relaxed BiSCl: space group Pnma, 12 atoms in the primitive cell, 29.61 Å³ per atom, 5.17 g/cm³", "Neighbours: Bi has 3 S (1 at 2.64 and 2 at 2.75 Å) and 4 Cl (2 at 2.95 and 2 at 3.46 Å). S has 3 Bi (1 at 2.64 and 2 at 2.75 Å). Cl has 4 Bi (2 at 2.95 and 2 at 3.46 Å, the nearest two 86° apart). The shortest Bi–Bi distance is 3.96 Å.", "The strongest bonds, judged by their lengths, form chains, and the shortest contact between those is Bi–Cl at 3.46 Å.", "Formation energy: −0.744 eV per atom, from rhombohedral Bi (space group R-3m), orthorhombic S₈ (space group Fddd) and Cl₂ molecules.", "Magnetism: no moments survive from a start with parallel spins.", "Band gap (BEEF-vdW): 2.02 eV, direct, at Γ. Spin–orbit coupling, which is left out, may narrow this gap. In our tests on 266 insulators with bismuth, pooled over methods from PBE and r²SCAN to hybrids and G₀W₀, it took 0.45 eV off the gap in the median, and up to 1.7."]}, "run_times": {"this_calculation": ["VASP, BEEF-vdW single point (12 atoms, 16 k-points, spin-polarised, light settings): 66 s on 16 vCPUs (AMD EPYC).", "The learned potential PET-OMat, finite-difference Hessian to precondition DFT's relaxation, 3 runs (12 atoms): 11 to 12 s each on 4 vCPUs (AMD EPYC), summing to 34 s.", "VASP, BEEF-vdW relaxation, 3 runs (12 atoms): from 3.4 min (16 k-points, 3 steps) to 10 min (16 k-points, 11 steps) on 16 vCPUs (AMD EPYC), summing to 23 min.", "VASP, BEEF-vdW single point with band energies (12 atoms, 24 k-points, bands at 70 k-points): 4.9 min on 16 vCPUs (AMD EPYC).", "Together these used 7.8 vCPU-hours."]}}